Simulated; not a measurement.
{"formula": "RbCaRuCl6", "space_group": "P312", "property": "altermagnetism and spin splitting", "method": {"name": "r²SCAN+rVV10", "program": "dft", "known_error": "Its classing of a given order agreed with a second analysis for all 137 antiferromagnets in our tests, so it is as sure as the calculated order and structure."}, "notes": ["These values belong to the calculated collinear order, which may well not be the real one, and another order would have others.", "The remaining notes are on the crystal's structure and ground state.", "Without a U, the gap in r²SCAN+rVV10 of a compound with moments on an open d shell can be several times too narrow.", "r²SCAN+rVV10 can choose the wrong magnetic order, or give one to a crystal that really has none."], "caution": "The crystal's structure or ground state is in some doubt; see the notes after the results.", "structure": {"cell": {"a": 6.63, "c": 7.112}, "sites": [["Rb", "1a", 0, 0, 0], ["Ca", "1d", "1/3", "2/3", 0.5], ["Ru", "1f", "2/3", "1/3", 0.5], ["Cl", "6l", 0.3782, 0.0389, 0.6953]], "relaxed_in": "r²SCAN+rVV10", "starting_structure": "a calculated one from the Alexandria database"}, "values": {"is_altermagnet": false, "largest_spin_moment_within_a_sphere_μB": 0.75}, "ground_state": {"method": "r²SCAN+rVV10", "program": "dft", "energy_above_hull_meV_per_atom": 69, "magnetic_order": "antiferromagnetic", "kind_of_order_is_decided_in_this_method": false}, "notes_on_the_results": {"notes": ["In the calculated order, spins are opposed in 2/3 of the Ru–Ru pairs at 6.63 Å and in all at 7.11 Å. The real crystal's pattern can be another.", "It isn't an altermagnet, since a translation takes one spin's atoms to the other's, which makes the two spins' bands the same at every k-point. None of the orders that were searched is one.", "The remaining notes are on the crystal's structure and ground state.", "The magnetic order is undecided, since the lowest states are too close to rank with confidence.", "The gap depends on the order: in r²SCAN+rVV10 and on the same k-points, another state, with a net moment of 1.0 μB per formula unit, has a gap that is 0.15 eV narrower.", "The ground state leaves out spin–orbit coupling, which is strong on Ru, and can change or remove the moments, and with them the order and any gap."]}}